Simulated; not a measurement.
{"formula": "BaCoGe", "space_group": "P4/nmm", "property": "relaxed structure and formation energy", "method": {"name": "r²SCAN+rVV10", "program": "dft", "known_error": "On layered crystals in our tests, it missed measured formation enthalpies by 0.08 eV per atom and volumes by 1.9% on average. Its competing phases and elements may have used any of our builds. Put on one zero, their energies agreed within 0.13 meV per atom in nine of ten, but about one magnetic run in fifty ended in another state."}, "notes": ["A learned potential took the relaxation's first steps, and DFT finished it. No distortion of lower symmetry was looked for, except any that an order of spins or orbitals brings, so the crystal may be unstable against one.", "The hull is built from a list of measured and predicted phases of these elements, in the same method. Most of those were relaxed by a learned potential and then loosely by DFT, which in a few left the potential's cell as it was.", "In our tests the cohesive energies of 22 transition metals missed by 0.4 eV per atom on average, and a compound carries its elements' errors in proportion.", "The states at the Fermi level are averaged over about 0.1 eV.", "r²SCAN puts the magnetic metals Cr, Fe and Co too low in energy beside many of their compounds, so one that has been made can seem unstable, most of all where that element is among its competing phases. In our tests, the formation energies of CoSb, Co₂P, Zr₂Co, HfCo₂, FeGe, FeSi and Cr₃Si lay about 0.1 to 0.2 eV per atom above measured ones, but those of Pt's alloys with Cr or Fe (CrPt₃, FePt, FePt₃ and Fe₃Pt) lay about as far below.", "r²SCAN+rVV10 can give a metal moments that are too large, or that the real one lacks, and can choose the wrong order."], "caution": "Some of these results are doubtful; see the notes after them.", "values": {"formation_energy_eV_per_atom": -0.358, "energy_above_hull_meV_per_atom": 137, "cohesive_energy_eV_per_atom": 4.12, "band_gap_eV": 0.0, "states_at_fermi_level_per_eV_per_atom": 0.49, "unenhanced_sommerfeld_coefficient_mJ_per_K2_per_mol_of_atoms": 1.15, "density_g_per_cm3": 5.36, "volume_Å3_per_atom": 27.76, "magnetic_order": "antiferromagnetic", "kind_of_order_is_decided_in_this_method": true, "net_moment_μB_per_formula_unit": 0.0, "dimensions_of_bonding": 2, "is_polar": false, "nearest_neighbours_Å": {"Co–Ge": 2.37, "Ba–Ge": 3.34}, "neighbours": {"Ba": "4 Ge at 3.34 Å, 4 Co at 3.49 Å and 4 Ba at 4.11 Å [1 more Ge at 4.00 Å]", "Co": "4 Ge at 2.37 Å, 4 Co at 2.91 Å and 4 Ba at 3.49 Å", "Ge": "4 Co at 2.37 Å and 4 Ba at 3.34 Å [1 more Ba at 4.00 Å]"}, "shortest_distances_of_other_pairs_Å": {"Ge–Ge": 3.74}, "lowest_mixture_of_other_formulas": [{"formula": "BaGe", "space_group": "Cmcm", "share_of_atoms": 0.667, "formation_energy_eV_per_atom": -0.743, "structure_is_from": "the Materials Project"}, {"formula": "Co", "share_of_atoms": 0.333}], "energy_above_that_mixture_meV_per_atom": 137}, "structure": {"origin_choice": 2, "cell": {"a": 4.112, "c": 9.851}, "sites": [["Ba", "2c", 0.25, 0.25, 0.2864], ["Co", "2a", 0.75, 0.25, 0], ["Ge", "2c", 0.25, 0.25, 0.8803]], "relaxed_in": "r²SCAN+rVV10", "before_relaxation": {"source": "a calculated one from the Alexandria database", "space_group": "P4/nmm", "origin_choice": 2, "cell": {"a": 4.063, "c": 9.916}, "sites": [["Ba", "2c", 0.25, 0.25, 0.2919], ["Co", "2a", 0.75, 0.25, 0], ["Ge", "2c", 0.25, 0.25, 0.8796]]}}, "notes_on_the_results": {"notes": ["The strongest bonds, judged by their lengths, form layers, and the shortest contact between those is Ba–Ba at 5.11 Å.", "The formation energy is relative to bcc Ba, ferromagnetic fcc Co (lower in r²SCAN+rVV10 than its usual form) and diamond Ge.", "Another structure of this formula, one built by analogy with a form of BaNiGe, in space group Pnma, lies 1 meV per atom above the crystal, which counts as a tie, and its volume is about 8% smaller.", "In its magnetic order, a distortion strains the crystal by up to 1.1%, which is averaged out in the structure that is given."]}, "run_times": {"relaxation_and_ground_state": ["The learned potential PET-OMat, first guess at the structure, which DFT may not use (6 atoms): 9 s on 4 vCPUs (AMD EPYC).", "r²SCAN+rVV10 single point, 10 runs (6 atoms): from 10 s (294 k-points, light settings) to 23 s (300 k-points, spin-polarised, light settings) on 4 vCPUs (AMD EPYC), summing to 2.6 min.", "r²SCAN+rVV10 single point, 12 runs (spin-polarised, light settings): from 9 s (12 atoms, 147 k-points) to 24 s (24 atoms, 81 k-points) on 16 vCPUs (AMD EPYC), summing to 2.8 min.", "r²SCAN+rVV10 relaxation, 7 runs (spin-polarised): from 14 s (6 atoms, 256 k-points, 6 steps) to 44 s (12 atoms, 128 k-points, 8 steps) on 16 vCPUs (AMD EPYC), summing to 2.7 min.", "r²SCAN+rVV10 single point with band energies (12 atoms, 280 k-points, bands at 150 k-points, spin-polarised): 34 s on 16 vCPUs (AMD EPYC).", "Together these used 1.8 vCPU-hours."]}}